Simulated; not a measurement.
{"formula": "Ca2Cu(PO4)2", "space_group": "C2/m", "property": "magnetic ground state among collinear orders", "method": {"name": "r²SCAN+U (U = 3 eV on Cu)", "program": "dft", "known_error": "It can choose the wrong order, or give one to a crystal that really has none, and on three antiferromagnets of divalent Cu in our tests, r²SCAN with a U made the strongest coupling 1.3 to 1.9 times the measured one. Its competing phases and elements may have used one too. Put on one zero, their energies agreed within 0.13 meV per atom in nine of ten, but about one magnetic run in fifty ended in another state."}, "notes": ["The moments are spins alone, and a site's is that within a sphere whose radius is about 0.4 of its atom's shortest bond.", "A label such as O3 counts that element's sites, in the structure's order.", "In our tests on ten oxides and oxychlorides of divalent Cu, the gap in r²SCAN with a U missed measured ones by 0.4 eV on average, and was from 1.0 too narrow to 0.4 too wide."], "caution": "Some of these results are doubtful; see the notes after them.", "values": {"magnetic_order": "antiferromagnetic", "kind_of_order_is_decided_in_this_method": true, "net_moment_μB_per_formula_unit": 0.0, "site_moments_μB": {"Cu": [0.72, -0.72], "O3": [0.05, -0.05]}, "list_of_orders": [{"order": "the ground state's order (spins opposed in all of the Cu–Cu pairs at 5.04 Å, half at 6.08 Å and none at 6.31 Å)", "energy_meV_per_magnetic_atom": -11.3}, {"order": "spins opposed in all of the Cu–Cu pairs at 5.04 Å, half at 6.08 Å and all at 6.31 Å", "energy_meV_per_magnetic_atom": -11.3}, {"order": "spins opposed in none of the Cu–Cu pairs at 5.04 Å, all at 6.08 Å and all at 6.31 Å", "energy_meV_per_magnetic_atom": -0.3}, {"order": "spins opposed in none of the Cu–Cu pairs at 5.04 Å, all at 6.08 Å and none at 6.31 Å", "energy_meV_per_magnetic_atom": -0.3}, {"order": "parallel spins", "energy_meV_per_magnetic_atom": 0}]}, "structure": {"cell": {"a": 11.065, "b": 5.04, "c": 6.31, "beta": 108.67}, "sites": [["Ca", "4i", 0.3336, 0, 0.2768], ["Cu", "2a", 0, 0, 0], ["P", "4i", 0.3476, 0, 0.7801], ["O", "4i", 0.2118, 0, 0.6175], ["O", "4i", 0.4468, 0, 0.6608], ["O", "8j", 0.1374, 0.2543, 0.0628]], "relaxed_in": "r²SCAN+U (U = 3 eV on Cu)", "starting_structure": "a calculated one, made by putting other elements into a structure from the Materials Project or the Crystallography Open Database and relaxing it with the learned potential PET-OMat"}, "ground_state": {"method": "r²SCAN+U", "program": "dft", "energy_above_hull_meV_per_atom": 10}, "notes_on_the_results": {"notes": ["By their coarse meshes of k-points, the list's energies can be several meV off.", "Spins are opposed in all of the Cu–Cu pairs at 5.04 Å and in half at 6.08 Å. The spins form alternating (110) layers, 4.5 Å apart.", "This is the lowest state found from seven collinear starts. The list's distances and energies, per Cu, are from rougher runs with fewer k-points, on the structure relaxed from parallel spins. With the full k-points, and relaxed only where that promised a gain, this state lies 11.3 meV per Cu below parallel spins. Relaxing this order promised next to no gain, so its structure is the one to which the parallel start relaxed. The list leaves out further states, from 0.0 up.", "The electrons with a U may settle in several states, and this is the lowest that a search found in this cell."]}}